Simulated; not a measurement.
{"formula": "Nb4Fe5Zn", "space_group": "P4/mmm", "property": "magnetic ground state among collinear orders", "method": {"name": "r²SCAN", "program": "dft", "known_error": "On metals of V to Ni other than oxides and halides in our tests, it told rightly whether a magnet has a net moment or is an antiferromagnet in 82 of 96, made strong magnets' net moments 14% too large on average, and gave moments to 13 of 22 that have no magnetic order. Its competing phases and elements may have used any of our builds. Put on one zero, their energies agreed within 0.13 meV per atom in nine of ten, but about one magnetic run in fifty ended in another state."}, "notes": ["The moments are spins alone, and a site's is that within a sphere whose radius is about 0.4 of its atom's shortest bond.", "A label such as Nb1 counts that element's sites, in the structure's order.", "r²SCAN puts the magnetic metals Cr, Fe and Co too low in energy beside many of their compounds, so one that has been made can seem unstable, most of all where that element is among its competing phases.", "Plain r²SCAN's moments in the antiferromagnetic metals that we tested were about right where the measured ones are large, but 1 to 2 μB too high where those are about 2 μB or less. Plain r²SCAN also gives moments, small or large, to many metals that have no magnetic order."], "caution": "Some of these results are doubtful; see the notes after them.", "structure": {"cell": {"a": 3.084, "c": 14.878}, "sites": [["Nb", "2g", 0, 0, 0.1036], ["Nb", "2g", 0, 0, 0.3119], ["Fe", "1c", 0.5, 0.5, 0], ["Fe", "2h", 0.5, 0.5, 0.2072], ["Fe", "2h", 0.5, 0.5, 0.4072], ["Zn", "1b", 0, 0, 0.5]], "relaxed_in": "r²SCAN", "starting_structure": "a guess, made by putting other elements into a known structure and scaling its cell"}, "values": {"magnetic_order": "antiferromagnetic", "kind_of_order_is_decided_in_this_method": false, "net_moment_μB_per_formula_unit": 0.0, "site_moments_μB": {"Nb1": [0.45, -0.45], "Nb2": [0.13, -0.13], "Fe1": [1.87, -1.87], "Fe2": [1.81, -1.81], "Fe3": [2.0, -2.0]}, "list_of_orders": [{"order": "the ground state's order (spins opposed in all of the Fe3–Fe3 pairs at 2.51 Å, all of the Fe2–Fe3 pairs at 3.04 Å and none of the Fe1–Fe2 pairs at 3.07 Å)", "energy_meV_per_magnetic_atom": -9.1}, {"order": "spins opposed in all of the Fe3–Fe3 pairs at 2.51 Å, all of the Fe2–Fe3 pairs at 3.04 Å and all of the Fe1–Fe2 pairs at 3.07 Å", "energy_meV_per_magnetic_atom": -6.7}, {"order": "spins opposed in all of the Fe3–Fe3 pairs at 2.51 Å, all of the Fe2–Fe3 pairs at 3.04 Å and half of the Fe1–Fe2 pairs at 3.07 Å", "energy_meV_per_magnetic_atom": -5.0}, {"order": "parallel spins on Fe1, Fe2 and Fe3 with Nb2 opposed", "energy_meV_per_magnetic_atom": 0}]}, "ground_state": {"method": "r²SCAN", "program": "dft", "energy_above_hull_meV_per_atom": 133}, "notes_on_the_results": {"notes": ["By their coarse meshes of k-points, the list's energies can be several meV off.", "The magnetic order is undecided, since the lowest states are too close to rank with confidence. One of them has a net moment of 1.4 μB per formula unit, and the values are for another. Spins are opposed in all of the Fe3–Fe3 pairs at 2.76 Å and in all of the Fe2–Fe3 pairs at 2.98 Å.", "This is the lowest state found from 39 collinear starts. The list's distances and energies, per Fe, are from rougher runs with fewer k-points, on the structure relaxed from parallel spins. With the two compared states relaxed and with the full k-points, this state lies 33 meV per Fe below the state whose large Fe spins are parallel. The list leaves out further states, from −0.6 up.", "This order ends lower than in the list, after a relaxation that strains the crystal by up to 1.0% and shifts atoms by up to 0.11 Å."]}}